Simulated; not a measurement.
{"formula": "LaNi2B2", "space_group": "C2/c", "property": "electric field gradients and quadrupole couplings", "method": {"name": "r²SCAN", "program": "our DFT code", "known_error": "In our tests on 74 crystals, 83 quadrupole couplings of various elements lay typically 10% from the measured ones, and within 25% four times in five, though small ones can be far off."}, "notes": ["The gradients are for atoms at rest. Vzz is the tensor's principal value of largest size. A coupling is the size of eQVzz/h, for the isotope's tabulated quadrupole moment Q (Stone, IAEA, INDC(NDS)-0833, 2021).", "The gradient at Ni is less sure than the known error says. In our repeats of gradients over 0.3 × 10²¹ V/m² that passed our other checks, our DFT code's and VASP's sizes differed by over a quarter at 17 of 48 sites of Ni and 12 of 44 of Ir, against 4% of all others."], "caution": "Some of these results are doubtful; see the notes after them.", "structure": {"cell": {"a": 8.64, "b": 5.637, "c": 6.748, "beta": 127.02}, "sites": [["La", "4e", 0, 0.1261, 0.25], ["Ni", "8f", 0.1195, 0.405, 0.6968], ["B", "8f", 0.1759, 0.3258, 0.0294]], "relaxed_in": "r²SCAN", "starting_structure": "a calculated one, made by putting other elements into a structure from the Materials Project or the Crystallography Open Database and relaxing it with the learned potential PET-OMat"}, "values": {"sites": {"La": {"Vzz_1e21_V_per_m2": 13.6, "asymmetry": 0.14, "isotope": "139La", "quadrupole_coupling_size_MHz": 67.5, "highest_NQR_line_MHz": 14.4}, "Ni": {"Vzz_1e21_V_per_m2": -3.31, "asymmetry": 0.86, "isotope": "61Ni", "quadrupole_coupling_size_MHz": 13.0, "highest_NQR_line_MHz": 7.24}, "B": {"Vzz_1e21_V_per_m2": 0.89, "asymmetry": 0.59, "Vzz_axis": "at 84° to its shortest bond (to B)", "isotope": "11B", "quadrupole_coupling_size_MHz": 0.87, "highest_NQR_line_MHz": 0.459}}}, "ground_state": {"method": "r²SCAN", "program": "our DFT code", "energy_above_hull_meV_per_atom": 21, "magnetic_order": "none"}, "notes_on_the_results": {"notes": ["By Löwdin's projections, B's p orbital along the axis of Vzz holds 0.82 electrons, and the two across it 0.95 each on average. These counts move charge from anions to cations, so they compare only between sites with like neighbours, and to about 0.03 electron. In our tests an imbalance of under 0.2 electron followed the gradient poorly.", "At La and Ni, a coarser mesh of k-points may change the gradient by up to a quarter, or by 0.04 × 10²¹ V/m² where it is small.", "Where the asymmetry is near 1, Vzz's sign and axis say little."]}, "run_times": {"this_property": ["Our DFT code, r²SCAN single point with electric field gradients, 2 runs (10 atoms): 10 s (1,521 k-points) and 32 s (3,072 k-points) on 16 vCPUs (AMD EPYC).", "Our DFT code, r²SCAN single point (10 atoms, 700 k-points): 12 s on 16 vCPUs (AMD EPYC).", "Together these used 14 vCPU-minutes."]}}